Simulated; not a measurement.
{"formula": "KAuI2Br", "space_group": "I4/mmm", "property": "Mössbauer parameters", "of": {"nucleus": "197Au"}, "method": {"name": "r²SCAN+rVV10", "program": "dft", "known_error": "Those of linear gold(I) were 11 to 38% too small, and those of square-planar gold(III) up to 1.9 mm/s off, most of all where the measured one is near zero."}, "notes": ["Spin–orbit coupling is left out, which can move the gradients at and beside Au and I. In our tests it moved some heavy elements' by next to nothing, and Bi's in Bi₂Se₃ by over half."], "caution": "The crystal's structure or ground state is in some doubt; see the notes after the results.", "values": {"sites": {"Au1": {"isomer_shift_mm_per_s": null, "quadrupole_splitting_mm_per_s": 0.96, "Vzz_1e21_V_per_m2": 9.04, "asymmetry": 0, "Vzz_axis": "along c"}, "Au2": {"isomer_shift_mm_per_s": null, "quadrupole_splitting_mm_per_s": -3.17, "Vzz_1e21_V_per_m2": -29.9, "asymmetry": 0, "Vzz_axis": "along c (towards a neighbouring Br)"}}}, "structure": {"cell": {"a": 8.099, "c": 11.181}, "sites": [["K", "4d", 0, 0.5, 0.25], ["Au", "2a", 0, 0, 0], ["Au", "2b", 0, 0, 0.5], ["I", "8h", 0.2341, 0.2341, 0], ["Br", "4e", 0, 0, 0.2807]], "relaxed_in": "r²SCAN+rVV10", "starting_structure": "a calculated one from the Open Quantum Materials Database"}, "ground_state": {"method": "r²SCAN+rVV10", "program": "dft", "energy_above_hull_meV_per_atom": 54, "magnetic_order": "none"}, "notes_on_the_results": {"notes": ["The parameters are for atoms at rest. Velocities are for the γ ray of 77.3 keV. The splitting has the sign of eQVzz, for the ground level's tabulated quadrupole moment Q of +547 mb (Stone, IAEA, INDC(NDS)-0833, 2021). A site's number counts its element's sites in the structure's order.", "At Au1 the isomer shift comes out as +0.53 mm/s.", "At Au2 the isomer shift comes out as +0.22 mm/s.", "By Löwdin's projections in the DFT code, Au1's d orbitals hold 9.57 electrons, and dxy + dx²−y² − (dxz + dyz)/2 − dz² is −0.31, with z along the axis of Vzz; Au2's d orbitals hold 9.62 electrons, and dxy + dx²−y² − (dxz + dyz)/2 − dz² is +0.19, with z along the axis of Vzz. These counts move charge from anions to cations, so they compare only between sites with like neighbours, and to about 0.03 electron. A positive imbalance makes Vzz more positive, but uneven p orbitals, which aren't counted, often outweigh it.", "The isomer shift is against a source in Pt, from the density at the nucleus by a straight line that is fitted to the measured shifts of 12 sites. It misses those by nearly a fifth of their range, so the shift isn't given as a value.", "The remaining notes are on the crystal's structure and ground state.", "In r²SCAN+rVV10, a gap as narrow as this crystal's is often half the real one, or less."]}, "run_times": {"this_property": ["r²SCAN+rVV10 single point with electric field gradients (10 atoms, 5×5×5 k-mesh): 19 s on 4 vCPUs (Intel Xeon).", "r²SCAN+rVV10 single point (10 atoms, 5×5×5 k-mesh): 60 s on 4 vCPUs (Intel Xeon).", "Together these used 5.3 vCPU-minutes."]}}